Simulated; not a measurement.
{"film": "amorphous In–Ga–Zn oxide (In:Ga:Zn = 1:1:4)", "defect": "a proton", "series": "Protons in whole cells of amorphous In–Ga–Zn oxides, from film to film", "method": "Plane-wave PAW DFT in our DFT code, at the one k-point (¼, ¼, ¼) and at the film's own fixed lattice. r²SCAN found the structures, with the middle of a smooth cutoff at 330 eV in the searches and then at 540 eV. HSE06, DD-PBE0 and HISS are single points at those structures, at 510 eV. DD-PBE0 has 1/ε∞ = 0.272 of exact exchange, by the film's calculated ε∞, and HISS is a double range-separated hybrid. An even number of electrons was relaxed without spin, and then tested for a lower magnetic state in r²SCAN, but not in the hybrids. \"HSE06, relaxed\" has each structure converged again in HSE06. The search alone was at the k-point (½, ½, ½). A site is named by the metals about its O in the perfect film. The proton was relaxed from three starts on every O, and from more on the lower ones, with no anneal of the film. The hydride was relaxed in holes throughout the cell, and again about the lowest. A minimum or a hop wasn't kept if its atoms that move over 0.5 Å are 20 or more, and form a chain across the cell, and so join their own images. A glass can relax for good when it's disturbed. So at low or limiting minima the defect was undone and the film relaxed, and any gain of over 0.05 eV was added back there, and at each minimum that is nearer to that film than to the first. That test can miss a gain, so a low site may still owe some of its depth to one. It can also find a gain that a form hadn't taken, which puts that form too high. At −1, H was also searched throughout the cell as a hydroxyl beside two electrons that metals trap, mostly by drawing two metals together as the O between them made way. That search was at (¼, ¼, ¼), and passed over any form whose undoing left the glass itself lower. Each such form has its own correction for images. It had no hops, so how fast it arises is unknown. The table's energies are r²SCAN single points at 540 eV on the search's structures. An O's lowest minimum may also be one that the search for hops came upon, and the low sites were searched hardest. The cell's lowest were relaxed again at 540 eV. A linear fit of ours, of the hybrids' energies to interatomic distances, then picked any further minima of charge +1 that a hybrid might put under the lowest, and up to three of those were converged too. One was passed over if it lay in another relaxed film, or if its own or a neighbour's undoing showed a gain in r²SCAN, or by that fit one of over half its depth in a hybrid. No value is the fit's. A formation energy has the Fermi level at the same method's conduction edge, with the atoms at rest, counts O from ½O₂ and H from ½H₂, and has Kumagai and Oba's correction for a charge's images, as the mean over the cell's converged structures at that charge. The level is the Fermi level at which the lowest forms that were found at the two charges tie, wherever they lie in the cell. It's counted from that edge, so one in the gap is negative. Lengths, charges and harmonic wavenumbers are r²SCAN's. In, Ga and Zn count as bonded to O within 2.65, 2.35 and 2.5 Å, and to H within 2.45, 2.2 and 2.25. A bond to O is broken or made if it passes that by 0.15 Å on both sides.", "film's_making": "The film is modelled by 6 cubic, periodic and stoichiometric cells of 156 atoms, with no surface and no hydrogen of their own. A learned potential cooled each from a melt, at 10 K/ps from 1,900 to 700 K, at no pressure. 2 more of this film's cells were dropped for beginning to crystallise. r²SCAN relaxed the cells to zero pressure, though a cube keeps a shear stress of about 1 GPa, and aged them: it put a vacancy (neutral, and +2) or a proton at each O, or a hydride beside each metal atom, relaxed, undid that and relaxed again, and kept any form that was over 0.04 eV lower with no O–O or metal–metal bond. A wider search can still find lower ones. A sputtered or ALD film isn't made so, and its structure may differ.", "known_errors": "In six cells of different compositions, r²SCAN's search for the proton went on with more starts at every O and about 70% more hops, which lowered the lowest site in one, by 0.06 eV. An anneal by a learned potential, of 32 ps at up to 900 K, then led to a deeper site in two, by 0.12 and 0.18 eV (9 and 15% of the long-range barrier), or in all six, by up to 0.5, if changes that span the cell count. None of those cells was of lowered density. Some of a site's depth in a hybrid may be a gain of the film's that r²SCAN lacks. The remaining tests were of defects at single sites in such films. Forms in five compositions were relaxed again in cells eight times as large, in r²SCAN at the lower cutoff and with no new search. Some bare vacancies then gave their electrons to the band, and fell by 0.4 to 1.5 eV (30% of r²SCAN's gap or more), so the small cell can hold forms that a film wouldn't. They were all three neutral ones whose filled level lay within 0.3 eV of the conduction edge, three of 13 from there to 0.7, and seven of nine at +1 within 0.6, but none of 13 deeper forms. With electrons kept at the defect, 39 levels moved by 0.05 eV (root mean square; 4% of that gap), and 81 formation energies by 0.06, but 20 others, in which more than five atoms move over 0.5 Å, by 0.18 (15%). At the same structures, 16 r²SCAN levels differed in VASP by 0.04 eV, and 40 formation energies by 0.07 (root mean squares; 3 and 5% of the gap). From each method's conduction edge, 29 levels lay on average 0.57 eV higher in r²SCAN than in the RPA with G₀W₀'s edge, and 0.40 higher in HSE06 (19 and 14% of G₀W₀'s gap). DD-PBE0's and HISS's differed from the RPA's by 2 and 5% of it (root mean squares), though their gaps are 17% wider. Those tests were made before the hydroxyl was searched at −1. With about twice the starts its energy stayed within 0.05 eV at 17 of 24 sites, fell at six, by up to 0.3 eV (about 25% of r²SCAN's gap), and rose at one, by 0.4. A site then also starts from the whole cell's other minima, which lowered about one in eight, by a median of 0.3 eV and up to 1.2. Others may be missed by as much. In cells eight times as large, 20 forms with two electrons trapped beside one H were relaxed again too. Five of the nine whose filled level lay over r²SCAN's conduction edge or within 0.3 eV of it gave them to the band, but none of 11 deeper ones. With their electrons kept, their levels moved by 0.05 eV (root mean square; 3% of r²SCAN's gap). With the hydroxyl, 13 r²SCAN levels differed in VASP by 0.02 eV (2% of the gap), and 11 lay on average 0.57 eV over the RPA's, HSE06's 0.36 over, DD-PBE0's 0.04 under and HISS's 0.06 over (19, 12, 1 and 2% of G₀W₀'s gap). The correction for images puts its whole charge at the H, which by a model of two point charges lowers its level by about 0.02 eV.", "lab_check": "We found no measured thermodynamic level or formation energy of this defect in an amorphous film, so those and their trends with composition are unchecked. r²SCAN and HSE06 make H a shallow donor in crystalline ZnO, In₂O₃ and β-Ga₂O₃, as H or muonium is observed to be, while DD-PBE0 and HISS put its (+1/−1) level 0.3 eV under β-Ga₂O₃'s conduction edge. In dense amorphous InGaZnO₄ each method makes the lowest H⁺ stabler than the lowest H⁻ up to the conduction edge, in all eight cells, and in HSE06 no neutral atom was stable at any of 58 sites, as measured carriers and muons imply. A hydroxyl beside two trapped electrons, which was searched after that check, is stabler than the cell's lowest H⁺ at the edge in one of them in DD-PBE0 and HISS, and in none in r²SCAN or HSE06. With no bar set, H⁻'s filled level there (at the 50 or so sites where it stood out from the valence band) was on average 27% shallower in HSE06 than a measured state that grows with H but may be OH's, and 3 to 6% deeper in HISS and DD-PBE0. Five of hydrogen's harmonic wavenumbers in crystalline ZnO and In₂O₃ were 5.3% from measured ones in r²SCAN (root mean square, with the stretches' anharmonicity taken out), which just misses our bar of 5%. HSE06's gap of amorphous InGaZnO₄ is 21% under measured ones, and DD-PBE0's and HISS's are 8 to 9% over.", "cell": {"name": "cell 5", "atoms": "In12 Ga12 Zn48 O84", "side_Å": 12.55, "film's_density_g/cm³": 5.7, "defects_per_cm³": "5e+20"}, "table_in_r²SCAN": {"columns": "the O and its metals; and at its lowest minimum, H's distances to that O and to the next in Å, the furthest move of an atom of the film in Å, and the energy. Energies are in eV, over the table's lowest.", "rows": ["72 GaZn2 1.016 1.65 0.6 0.36", "73 InGaZn 1.016 1.59 0.4 0.35", "74 Ga2Zn 1.001 1.70 0.6 1.37", "75 InZn3 0.985 1.81 0.8 0.87", "76 InGaZn2 0.978 1.84 0.9 1.62", "77 GaZn3 0.982 1.92 0.8 1.20", "78 InGaZn 0.998 1.77 0.2 0.62", "79 Zn3 0.994 1.71 0.5 0.48", "80 GaZn3 0.991 1.87 0.7 0.89", "81 InZn3 0.981 2.00 0.6 1.14", "82 In2Zn2 1.001 1.64 1.1 0.63", "83 In2Zn2 0.986 1.82 0.4 0.79", "84 GaZn3 0.977 2.01 0.5 1.28", "85 InGaZn2 0.979 2.22 1.0 1.01", "86 In3 0.998 1.68 1.0 0.73", "87 InGaZn 1.001 1.69 0.4 1.06", "88 GaZn3 0.984 1.89 0.8 0.89", "89 InZn3 0.969 2.97 0.7 0.75", "90 InZn3 0.976 2.41 0.8 1.11", "91 InZn3 0.971 2.29 0.6 1.20", "92 In2Zn2 0.984 1.82 0.7 0.48", "93 InZn3 1.009 1.60 1.1 0.81", "94 InZn3 1.004 1.67 0.6 0.80", "95 InGaZn 0.995 1.83 0.5 0.92", "96 GaZn2 0.995 1.62 1.1 0.00", "97 GaZn2 1.009 1.73 0.6 0.80", "98 InZn3 0.993 1.79 0.8 1.09", "99 In2Zn2 0.969 2.65 0.8 0.58", "100 GaZn3 1.007 1.71 1.6 0.85", "101 GaZn2 0.971 2.72 0.9 0.86", "102 In2Zn2 0.998 1.67 0.6 0.29", "103 Ga2Zn 0.990 1.90 0.7 1.01", "104 InZn2 0.971 2.51 0.2 0.78", "105 InGa2Zn 0.977 2.15 0.7 1.71", "106 InZn3 0.982 1.84 1.4 0.69", "107 InGaZn2 0.989 1.97 1.3 0.89", "108 GaZn2 1.035 1.51 0.5 0.69", "109 InGaZn 0.969 2.83 0.3 1.04", "110 InGaZn 1.002 1.68 0.7 0.32", "111 GaZn3 0.980 1.92 0.9 1.22", "112 In2Zn2 1.024 1.48 0.8 1.17", "113 InZn3 0.969 2.25 1.1 0.53", "114 InZn3 0.988 1.85 0.5 0.49", "115 Zn4 0.963 2.34 1.2 0.77", "116 InZn3 1.009 1.70 0.9 1.19", "117 In2Zn2 0.977 2.23 0.7 1.28", "118 GaZn2 1.004 1.70 0.4 0.26", "119 InGaZn2 1.014 1.69 0.8 0.86", "120 Ga2Zn 0.977 1.90 1.2 0.55", "121 Zn4 0.979 1.86 1.5 0.40", "122 Zn4 0.970 1.91 0.9 0.35", "123 In2Zn2 0.984 1.91 0.8 1.27", "124 InZn3 0.969 2.73 1.0 0.47", "125 InZn3 0.972 2.15 0.6 0.78", "126 In2Ga 0.983 1.76 1.0 0.24", "128 Zn4 0.973 2.08 0.6 0.19", "129 InGaZn 1.017 1.66 0.7 0.83", "130 GaZn2 0.992 1.77 0.5 0.49", "131 InGaZn2 0.999 1.68 0.8 1.48", "132 InGaZn 1.010 1.65 0.7 0.46", "133 InZn3 0.969 2.45 0.8 0.30", "135 Zn4 0.982 1.90 0.6 0.27", "136 GaZn3 1.020 1.58 0.6 0.56", "137 Zn4 0.978 2.34 0.9 0.47", "138 In2Zn2 1.004 1.64 0.6 0.77", "139 GaZn3 1.037 1.52 0.8 0.84", "140 InGaZn2 0.993 1.76 0.9 1.19", "141 Zn4 0.976 2.02 0.6 0.35", "142 InGaZn 0.982 1.81 0.6 0.08", "143 GaZn3 1.042 1.48 0.5 0.70", "144 GaZn3 0.978 2.07 0.3 0.59", "145 Zn4 1.023 1.61 1.2 0.95", "146 InZn3 1.056 1.39 0.6 0.55", "147 InZn2 0.968 2.73 1.0 0.48", "148 GaZn2 1.055 1.46 0.3 0.28", "149 InZn3 0.989 1.75 0.8 0.82", "150 GaZn3 0.972 2.46 1.6 0.40", "151 InGaZn2 0.980 2.06 0.6 0.98", "152 InZn2 0.990 1.72 0.4 0.51", "153 Ga2Zn 0.983 2.10 0.3 1.20", "154 Zn4 1.026 1.54 1.2 0.93", "155 InZn3 0.968 2.61 0.5 0.43"], "mean_eV": 0.75, "standard_deviation_eV": 0.36, "mean_by_metals_eV": {"GaZn2": "0.47 at 8 sites", "Zn4": "0.52 at 9 sites", "InZn2": "0.59 at 3 sites", "InGaZn": "0.63 at 9 sites", "InZn3": "0.78 at 18 sites", "In2Zn2": "0.81 at 9 sites", "GaZn3": "0.86 at 11 sites", "Ga2Zn": "1.03 at 4 sites", "InGaZn2": "1.15 at 7 sites"}}, "O_on_which_no_minimum_was_kept": {"InGaZn2": 1, "GaZn3": 1}, "cell's_gap_eV": {"r²SCAN": 1.16, "HSE06": 2.33, "DD-PBE0": 3.24, "HISS": 3.21, "HSE06, relaxed": 2.36}, "lowest_at_charge_+1": [{"site": "O 96 (GaZn2)", "its_metals_in_the_perfect_film_(and_how_many_O_each_has)": "Zn at 1.83 Å (3 O), Ga at 1.88 Å (4 O), Zn at 1.96 Å (4 O)", "hydrogen_is": "a hydroxyl", "hydrogen": [{"nearest_O_Å": 0.995, "next_O_Å": 1.62, "between_those_O_Å": 2.59, "nearest_O's_metals": "Zn at 1.86 Å (3 O), Zn at 1.94 Å (4 O)", "Bader_charge_e": 0.63}], "H's_wavenumbers_cm⁻¹": [3092, 1208, 873], "film's_change": {"furthest_move": "O by 1.11 Å", "move_over_0.5_Å": "1 O and 1 Ga", "bonds_broken": "1 Ga–O and 1 Zn–O", "bonds_made": "1 Ga–O"}, "atoms_within_3.5_Å_xyz": "H 0.00 0.00 0.00; O 0.16 0.96 0.20; O 0.19 -1.56 -0.40; Zn 1.92 1.20 -0.57; Zn -0.73 1.54 1.72; Ga 0.29 -2.36 1.26; Zn -1.26 -2.14 -1.58; O 2.87 -0.51 -0.56; In 1.79 -1.85 -1.84; O -1.30 -2.10 2.15; O 1.79 -1.93 2.22; O 1.84 1.51 -2.56", "formation_energy_eV": {"r²SCAN": -1.12, "HSE06": -0.98, "DD-PBE0": -0.61, "HISS": -0.74, "HSE06, relaxed": -0.95}}, {"site": "O 142 (InGaZn)", "its_metals_in_the_perfect_film_(and_how_many_O_each_has)": "Ga at 1.86 Å (4 O), Zn at 1.92 Å (4 O), In at 2.09 Å (6 O)", "hydrogen_is": "a hydroxyl", "hydrogen": [{"nearest_O_Å": 0.983, "next_O_Å": 1.8, "between_those_O_Å": 2.73, "nearest_O's_metals": "Zn at 1.99 Å (4 O), In at 2.17 Å (6 O), Ga at 2.27 Å (5 O)", "Bader_charge_e": 0.61}], "H's_wavenumbers_cm⁻¹": [3377, 943, 882], "film's_change": {"furthest_move": "O by 0.59 Å", "move_over_0.5_Å": "1 O and 1 Ga", "bonds_broken": "1 Zn–O", "bonds_made": "1 Ga–O"}, "atoms_within_3.5_Å_xyz": "H 0.00 0.00 0.00; O -0.20 -0.95 -0.14; O 0.50 1.47 0.91; Zn 0.28 -1.60 1.68; Ga -0.94 2.38 0.12; O 1.66 0.08 -2.07; Ga 0.86 -1.56 -2.05; Zn 2.14 1.89 -0.01; In -2.06 -1.77 -0.91; O -0.95 2.17 -1.72; O -0.73 -0.23 2.93; Zn 0.81 1.05 2.81; Zn -2.45 0.10 2.05; O -2.54 1.85 0.98; O 2.19 -1.86 1.66; O -0.84 -1.89 -2.69; O -3.06 0.08 -1.63; In 0.66 1.66 -2.98", "formation_energy_eV": {"r²SCAN": -1.04, "HSE06": -0.81, "DD-PBE0": -0.42, "HISS": -0.43, "HSE06, relaxed": -0.79}}], "lowest_H⁻_at_charge_−1,_from_159_starts": [{"hydrogen_is": "H on metal", "hydrogen": [{"nearest_O_Å": 2.636, "its_metals": "Zn at 1.67 Å (3 O), In at 1.96 Å (6 O)", "Bader_charge_e": -0.44}], "H's_wavenumbers_cm⁻¹": [1530, 744, 643], "film's_change": {"furthest_move": "Zn by 0.74 Å", "move_over_0.5_Å": "1 Zn", "bonds_broken": "1 Zn–O"}, "atoms_within_3.5_Å_xyz": "H 0.00 0.00 0.00; Zn 0.71 -1.03 1.11; In -1.33 -0.02 -1.44; O -2.38 1.12 0.21; O -0.75 -0.80 2.45; O 1.02 -0.28 -2.47; O 1.59 -2.30 -0.03; Zn 2.33 -0.98 -1.25; O -0.94 -2.18 -1.77; O -1.04 2.11 -1.86; O 2.11 -0.48 2.46; In -2.59 0.16 2.01; Zn 0.43 0.90 3.30", "formation_energy_eV": {"r²SCAN": 0.79, "HSE06": 0.63, "DD-PBE0": 0.23, "HISS": 0.24, "HSE06, relaxed": 0.6}}, {"hydrogen_is": "H on metal", "hydrogen": [{"nearest_O_Å": 2.34, "its_metals": "In at 1.83 Å (5 O), In at 2.06 Å (4 O), Zn at 2.16 Å (4 O)", "Bader_charge_e": -0.46}], "H's_wavenumbers_cm⁻¹": [1496, 947, 788], "film's_change": {"furthest_move": "O by 0.25 Å"}, "atoms_within_3.5_Å_xyz": "H 0.00 0.00 0.00; In 0.45 1.03 -1.45; In 1.74 -1.00 0.47; Zn -1.01 0.31 1.88; O 0.97 0.08 2.13; Zn -1.32 -1.85 -0.61; O -1.08 -0.66 -2.17; O 0.56 -2.52 -0.25; O -2.09 -1.12 1.20; O 2.48 0.15 -1.15; O 1.45 2.39 0.01; O -1.46 1.99 -1.45; O -1.39 2.15 1.66; Zn 1.68 1.99 1.94; Zn -2.68 0.52 -1.97; Ga -1.82 2.91 0.07", "formation_energy_eV": {"r²SCAN": 0.81, "HSE06": 0.6, "DD-PBE0": 0.19, "HISS": 0.23, "HSE06, relaxed": 0.57}}], "level_(+1/−1)_with_H⁻_alone_at_−1,_from_the_conduction_edge_eV": {"r²SCAN": 0.96, "HSE06": 0.79, "DD-PBE0": 0.4, "HISS": 0.49, "HSE06, relaxed": 0.76}, "methods_agree_on_its_sign": true, "lowest_hydroxyls_beside_two_trapped_electrons_at_charge_−1,_from_405_starts": [{"hydrogen_is": "a hydroxyl", "hydrogen": [{"nearest_O_Å": 0.991, "next_O_Å": 1.73, "between_those_O_Å": 2.67, "nearest_O's_metals": "Zn at 1.96 Å (5 O), Zn at 2.11 Å (5 O), Zn at 2.43 Å (4 O)", "Bader_charge_e": 0.6}], "trapped_electrons": {"of_the_highest_filled_level": "In with 3 O has 21% (and gains 0.66 e), In with 5 O has 12% (and gains 0.36 e)", "closest_of_those_metals": "In–In at 2.77 Å, against 3.27 in the perfect film"}, "H's_wavenumbers_cm⁻¹": [3197, 1148, 684], "film's_change": {"furthest_move": "O by 1.76 Å", "move_over_0.5_Å": "3 O, 1 Zn and 1 In", "bonds_broken": "2 In–O and 4 Zn–O", "bonds_made": "1 In–O and 1 Zn–O"}, "atoms_within_3.5_Å_xyz": "H 0.00 0.00 0.00; O -0.70 -0.28 -0.64; O 0.71 0.95 1.26; Zn -0.77 -1.55 1.43; Zn -0.81 1.40 -1.63; O 1.68 1.18 -1.73; Zn -0.67 2.23 1.53; In 2.61 0.98 0.29; Zn -1.06 -2.17 -1.52; O -0.10 -2.96 0.38; O 2.76 -1.18 -0.20; Zn 1.51 -2.58 -0.55; O -2.66 -1.45 0.97; O -2.47 1.57 1.41; O -0.63 -0.79 3.13; O 0.82 -2.18 -2.38; In -3.45 0.23 0.06; In 1.25 -0.26 -3.24", "formation_energy_eV": {"r²SCAN": 0.4, "HSE06": 0.11, "DD-PBE0": -0.26, "HISS": -0.14, "HSE06, relaxed": 0.09}, "notes": ["The film doesn't go back once this form is undone, but in r²SCAN stays 1.57 eV over where it began, which could hide a gain of its own."]}, {"hydrogen_is": "a hydroxyl", "hydrogen": [{"nearest_O_Å": 0.966, "next_O_Å": 2.37, "between_those_O_Å": 2.8, "nearest_O's_metals": "Zn at 2.00 Å (4 O), Zn at 2.02 Å (5 O)", "Bader_charge_e": 0.56}], "trapped_electrons": {"of_the_highest_filled_level": "In with 3 O has 23% (and gains 0.81 e), Zn with 3 O has 14% (and gains 0.34 e)", "closest_of_those_metals": "In–Zn at 2.64 Å, against 3.32 in the perfect film"}, "H's_wavenumbers_cm⁻¹": [3739, 854, 628], "film's_change": {"furthest_move": "O by 2.74 Å", "move_over_0.5_Å": "4 O, 2 Zn and 1 In", "bonds_broken": "3 In–O and 6 Zn–O", "bonds_made": "1 In–O, 1 Ga–O and 6 Zn–O"}, "atoms_within_3.5_Å_xyz": "H 0.00 0.00 0.00; O 0.78 0.33 -0.46; Zn 1.93 0.55 1.16; O 0.53 -2.18 0.75; Zn 0.50 1.95 -1.64; O 0.71 -0.03 2.54; Zn -0.90 -2.62 -0.41; Zn -1.47 -0.17 -2.43; O -1.50 1.71 -1.75; In 2.11 -2.14 -0.65; O -2.24 -1.68 -1.47; Ga 0.57 -1.87 2.54; O 3.20 -0.89 0.68", "formation_energy_eV": {"r²SCAN": 0.45, "HSE06": 0.18, "DD-PBE0": -0.2, "HISS": -0.06, "HSE06, relaxed": 0.15}, "notes": ["The film doesn't go back once this form is undone, but in r²SCAN stays 2.39 eV over where it began, which could hide a gain of its own."]}, {"hydrogen_is": "a hydroxyl", "hydrogen": [{"nearest_O_Å": 0.968, "next_O_Å": 2.21, "between_those_O_Å": 3.03, "nearest_O's_metals": "Zn at 1.95 Å (4 O), Zn at 2.19 Å (5 O)", "Bader_charge_e": 0.56}], "trapped_electrons": {"of_the_highest_filled_level": "In with 4 O has 22% (and gains 0.72 e), In with 5 O has 11% (and gains 0.35 e)", "closest_of_those_metals": "In–In at 3.02 Å, against 3.74 in the perfect film"}, "H's_wavenumbers_cm⁻¹": [3695, 893, 521], "film's_change": {"furthest_move": "O by 3.27 Å", "move_over_0.5_Å": "2 O, 2 Zn and 1 In", "bonds_broken": "2 In–O and 3 Zn–O", "bonds_made": "4 Zn–O"}, "atoms_within_3.5_Å_xyz": "H 0.00 0.00 0.00; O -0.39 -0.28 -0.84; O -0.38 1.29 1.75; Zn -0.77 1.39 -1.78; Zn -0.99 -0.47 2.36; O 0.76 -1.89 1.72; O 2.55 0.47 0.76; Zn 0.66 -1.89 -1.88; Zn 1.48 1.23 2.10; Ga 2.38 -1.40 0.86; O 2.30 -1.65 -0.95; Zn -0.60 -2.96 0.61; O -2.05 -2.17 1.58; In -0.98 3.15 0.89; O -0.58 3.23 -1.13", "formation_energy_eV": {"r²SCAN": 0.51, "HSE06": 0.3, "DD-PBE0": -0.05, "HISS": 0.2, "HSE06, relaxed": 0.27}, "notes": ["The film doesn't go back once this form is undone, but in r²SCAN stays 0.78 eV over where it began, which could hide a gain of its own."]}], "that_level_with_the_lower_of_H⁻_and_a_hydroxyl_beside_two_trapped_electrons_eV": {"r²SCAN": 0.76, "HSE06": 0.55, "DD-PBE0": 0.18, "HISS": 0.3, "HSE06, relaxed": 0.52}, "methods_agree_on_that_one's_sign": true, "notes": ["The defect was undone at 100 minima of charge +1, and the film gained under 0.05 eV at each."], "run_times": ["rough r²SCAN relaxations of a search, in our DFT code, 177 runs (156 to 157 atoms): 95 to 4,118 s each on 4 vCPUs (AMD EPYC, Intel Xeon).", "r²SCAN single points at the search's sites, with the search for lower states, in our DFT code, 4 runs (157 atoms): 47 to 115 s each on one H200.", "r²SCAN single points at the search's sites, with the search for lower states, in our DFT code (157 atoms): 16 s on one H100.", "r²SCAN relaxation and single point, in our DFT code, 8 runs (156 to 157 atoms): 12 to 23 s each on one H200.", "single points in HSE06, DD-PBE0, HISS, with the search for lower states, in our DFT code, 16 runs (156 to 157 atoms): 36 to 70 s each on one H200.", "HSE06 relaxation and single point, in our DFT code, 7 runs (156 to 157 atoms): 18 to 27 s each on one H200.", "rough r²SCAN relaxations of a search, in our DFT code (156 atoms): 44 s on 8 vCPUs (AMD EPYC).", "single points in r²SCAN, HSE06, DD-PBE0, HISS, with the search for lower states, in our DFT code (156 atoms): 105 s on one H200.", "single points in HSE06, with the search for lower states, in our DFT code (156 atoms): 33 s on one H200.", "the whole cell's rough r²SCAN force constants, by finite differences, in our DFT code, 11 runs (157 atoms): 112 to 138 s each on one H200.", "r²SCAN saddle search and single point, in our DFT code, 8 runs (157 atoms): 13 to 27 s each on one H200.", "HSE06 saddle search and single point, in our DFT code, 8 runs (157 atoms): 23 to 32 s each on one H200.", "HSE06 relaxation and single point, in our DFT code, 4 runs (157 atoms): 25 to 28 s each on one H100.", "the whole cell's rough r²SCAN force constants, by finite differences, in our DFT code, 16 runs (157 atoms): 120 to 200 s each on one H100.", "the molecule H₂ in each method, in our DFT code (2 atoms): 51 s on one H200.", "r²SCAN saddle search and single point, in our DFT code, 15 runs (157 atoms): 168 to 763 s each on 8 vCPUs (AMD EPYC, Intel Xeon).", "single points in HSE06, DD-PBE0, HISS, with the search for lower states, in our DFT code, 18 runs (157 atoms): 37 to 73 s each on one H100.", "HSE06 saddle search and single point, in our DFT code, 15 runs (157 atoms): 25 to 45 s each on one H100.", "r²SCAN force constants by finite differences, in our DFT code, 6 runs (157 atoms): 11 to 20 s each on one H200.", "r²SCAN relaxation and single point, in our DFT code, 6 runs (156 to 157 atoms): 150 to 434 s each on 8 vCPUs (AMD EPYC, Intel Xeon).", "r²SCAN force constants by finite differences, in our DFT code, 3 runs (157 atoms): 341 to 676 s each on 8 vCPUs (AMD EPYC, Intel Xeon)."]}